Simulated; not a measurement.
{"formula": "BaIn6Br8", "space_group": "P-3", "property": "Bader charges", "method": {"name": "r²SCAN+rVV10, with Bader's analysis of the density", "program": "our DFT code", "known_error": "In our tests on over 100 crystals, our DFT code's and VASP's mean charges of an element differed by 0.01 e in the median, and by about 0.3 e at most, in perchlorates, where our DFT code's match a calculation with all the electrons."}, "notes": ["A Bader charge is not an oxidation state: in a salt it's usually smaller, and in an alloy it also counts how the atoms share the space.", "Our own script averages the atoms' charges, and gives any maximum of the density on a bond between two like atoms of a non-metal or metalloid to those atoms.", "The remaining notes are on the crystal's structure and ground state.", "The gap of a halide in r²SCAN+rVV10 is typically 25 to 35% too narrow, by our tests."], "structure": {"cell": {"a": 11.269, "c": 4.482}, "sites": [["Ba", "1a", 0, 0, 0], ["In", "6g", 0.0974, 0.463, 0.2423], ["Br", "2d", "1/3", "2/3", 0.7471], ["Br", "6g", 0.0643, 0.7702, 0.261]], "relaxed_in": "r²SCAN+rVV10", "starting_structure": "a calculated one from the Alexandria database"}, "values": {"mean_charges_e": {"Ba": 1.56, "In": 0.69, "Br": -0.71}, "mean_basin_volumes_Å3": {"Ba": 29.3, "In": 28.4, "Br": 36.6}}, "ground_state": {"method": "r²SCAN+rVV10", "program": "our DFT code", "energy_above_hull_meV_per_atom": 73, "magnetic_order": "none"}, "run_times": {"this_property": ["Our DFT code, r²SCAN+rVV10 single point with Bader charges (15 atoms, 81 k-points): 16 s on 16 vCPUs (Intel Xeon)."]}}